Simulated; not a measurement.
{"material": "HfO2, as a (001) film at +2% biaxial strain", "series": ["Fluorite oxides, in a cell of 32 formula units, as a (001) film at +2% strain: the host changes", "HfO2, in a cell of 32 formula units, as a (001) film: the strain changes", "HfO2, in a cell of 32 formula units, as a film at +2% strain: the film's plane changes"], "method": "Plane-wave PAW DFT in our DFT code, with static nuclei, in a neutral periodic cell of 32 formula units, Hf32O64. Structures were searched with the learned potential PET-MAD, which also proposed the steps, and relaxed on r²SCAN+rVV10's forces at the k-point (¼, ¼, ¼). Values in r²SCAN, PBEsol and LDA are each relaxed again in that functional, on its own lattice, and HSE06's are single points on the r²SCAN+rVV10 structures. Energies, gaps and charges are taken on four k-points that include Γ, after a search for lower electronic states, which also tries spin in the main method, and in the others if the gap is narrow. A gap is between the last filled and the first empty level there, a defect's included. The smooth cutoff is centred at 570 eV, or 510 eV in HSE06. The film is a bulk cell with no surfaces, whose plane is held at this strain from the same composition's stress-free polar phase (positive is tensile). It can stretch and shear out of that plane. The polar phase's long axis is a, its polar and spacer layers alternate along b, and its polar axis is c. Space groups are those of the pure oxides. Each phase was tested for a plateau by relaxing its atoms further, towards 0.001 eV/Å, and then its cell if they moved, and any fall of over 0.5 meV per formula unit was kept. The RPA (with screening to 400 eV) and G₀W₀ are single points on r²SCAN's orbitals, with the r²SCAN+rVV10 structures folded back to their small cells (4×4×4 k-points for 12 atoms). Coordinations are Hoppe's effective ones, with their weighted bond lengths. Each rival phase is clamped to the same plane, in the lowest of the orientations that fit it best. The polar phase has the film's named orientation, and is listed again in its own lowest one, which is the fair match for its rivals. Lattices are in the first one's axes. The other methods keep the main one's orientations, which needn't be their lowest, as the functionals differ in how far they favour a denser one. A phase that wasn't found may last in an orientation that fits less well. Two cells' levels are lined up by the mean electrostatic potential at their O atoms. There is no vibrational, surface or interface energy.", "known_errors": ["The checks against measurements give mean differences, for r²SCAN+rVV10 unless another method is named. Our marks were set beforehand. A value's is in brackets, and changes between compositions or stresses have to be within 50% of their size, with 80% going the right way.", "The polar phase's lattice constants, against measured ones of HfO2 with Ce, Y or Zr and of ZrO2: 0.6% off on 16 values (mark 1%). This met our marks.", "The HSE06 gap, against a film of Hf0.5Zr0.5O2: 6% too high on 1 value (mark 10%). This met our marks.", "The tetragonal phase's energy over the monoclinic's at 0 K, against the heats of that change in hot HfO2 and ZrO2: 28% too high on 2 values (mark 30%); the change is 98% off. This missed our marks.", "Whether the dopants with which one lab found a high remanent polarisation (Y, La, Sr, Ba, Nd, Sm and Er) favour polar over monoclinic HfO2, at 6.25%, more than those with a low one (Al, Ga, In, Mg, Co and Ni): 42 of 42 pairs go the right way. This met our marks. The order within either group wasn't tested.", "Which way HfO2's phases move with more Y, Sr, Ba, Mg or Ce, against experiment: 5 of 6 go the right way. This met our marks. The wrong one is Mg's.", "Other dopants weren't checked, nor the effects of vacancies or strain.", "VASP's r²SCAN+rVV10 differs by 6% on 23 energies (of 36 meV per formula unit on average).", "In undoped crystals, on 33 energies (of 47 meV per formula unit on average), the differences from the RPA are 6% for r²SCAN+rVV10, 33% for r²SCAN, 13% for PBEsol, 35% for LDA and 50% for HSE06.", "A doped cell's stress-free phases are searched twice, the second time harder. So a lower form may remain.", "Another quasi-random arrangement of the dopants changed 84 energies between phases by 24% on average, and 28 meV per formula unit at most."], "energy_over_the_polar_phase_meV_per_formula_unit": {"monoclinic (P2₁/c)": {"r²SCAN+rVV10": -77.5, "r²SCAN": -95.2, "PBEsol": -92.9, "LDA": -82.9, "HSE06": -94.9, "RPA@r²SCAN": -79.7, "methods_agree_on_the_sign": "yes"}, "antipolar orthorhombic (Pbca)": {"r²SCAN+rVV10": -27.0, "r²SCAN": -20.2, "PBEsol": -23.6, "LDA": -27.8, "HSE06": -14.7, "methods_agree_on_the_sign": "yes"}, "non-polar orthorhombic (Pbcn)": {"r²SCAN+rVV10": 121.8, "r²SCAN": 80.6, "PBEsol": 113.5, "LDA": 169.2, "HSE06": 47.3, "RPA@r²SCAN": 114.2, "methods_agree_on_the_sign": "yes"}, "best-oriented polar": {"r²SCAN+rVV10": -13.2, "r²SCAN": -13.3, "PBEsol": -11.8, "LDA": -11.4, "HSE06": -10.2, "RPA@r²SCAN": -13.4, "methods_agree_on_the_sign": "yes"}}, "lowest_of_these": {"r²SCAN+rVV10": "monoclinic", "r²SCAN": "monoclinic", "PBEsol": "monoclinic", "LDA": "monoclinic", "HSE06": "monoclinic"}, "changes": {"from": "HfO2, as a (001) film at 0% biaxial strain", "the monoclinic (P2₁/c) phase's energy over that of the polar phase in the film's named orientation, in meV per formula unit": {"r²SCAN+rVV10": -38.6, "r²SCAN": -41.8, "PBEsol": -38.3, "LDA": -38.2, "HSE06": -36.8, "RPA@r²SCAN": -41.7, "methods_agree_on_the_sign": "yes"}, "the antipolar orthorhombic (Pbca) phase's energy over that of the polar phase in the film's named orientation, in meV per formula unit": {"r²SCAN+rVV10": -8.4, "r²SCAN": -5.8, "PBEsol": -7.9, "LDA": -9.9, "HSE06": -3.7, "methods_agree_on_the_sign": "yes"}, "the non-polar orthorhombic (Pbcn) phase's energy over that of the polar phase in the film's named orientation, in meV per formula unit": {"r²SCAN+rVV10": 38.8, "r²SCAN": 41.2, "PBEsol": 35.3, "LDA": 32.9, "HSE06": 39.9, "RPA@r²SCAN": 34.6, "methods_agree_on_the_sign": "yes"}, "the best-oriented polar phase's energy over that of the polar phase in the film's named orientation, in meV per formula unit": {"r²SCAN+rVV10": -13.2, "r²SCAN": -13.3, "PBEsol": -11.8, "LDA": -11.4, "HSE06": -10.2, "RPA@r²SCAN": -13.4, "methods_agree_on_the_sign": "yes"}, "the polar phase's gap, in eV": {"r²SCAN+rVV10": 0.0, "r²SCAN": 0.03, "PBEsol": 0.01, "LDA": -0.01, "HSE06": 0.0, "G₀W₀@r²SCAN": -0.03, "methods_agree_on_the_sign": "too close to tell"}, "the polar phase's last filled and first empty levels, in eV": {"HSE06": [-0.02, -0.02]}}, "phases": {"polar orthorhombic (Pca2₁)": {"search": "PET-MAD relaxed 1 start, of which 1 kept this phase, and r²SCAN+rVV10 refined 1.", "r²SCAN+rVV10": {"a_b_c_A": [5.336, 5.119, 4.987], "volume_per_cation_site_A3": 34.05, "by_element": {"Hf": {"coordination": 6.7, "bond_A": 2.144, "bader_charge_e": 2.74}, "O": {"coordination": 3.4, "bond_A": 2.144, "bader_charge_e": -1.37}}, "mean_anion_shifts_from_fluorite_A": {"tetragonal_along_a": 0.374, "polar_along_c": 0.265, "antipolar_along_c": 0.271}, "mean_stress_in_the_plane_GPa": 8.9}, "r²SCAN": {"a_b_c_A": [5.352, 5.13, 5.005]}, "PBEsol": {"a_b_c_A": [5.333, 5.118, 4.983]}, "LDA": {"a_b_c_A": [5.286, 5.077, 4.934]}, "gap_eV": {"r²SCAN+rVV10": 4.97, "r²SCAN": 5.01, "PBEsol": 4.39, "LDA": 4.36, "HSE06": 6.14, "G₀W₀@r²SCAN": 6.44}}, "monoclinic (P2₁/c)": {"search": "PET-MAD relaxed 2 starts, of which 2 kept this phase, and r²SCAN+rVV10 refined 2.", "r²SCAN+rVV10": {"a_b_c_A": [5.336, 5.119, 5.115], "angles_deg": [90.0, 99.7, 90.0], "volume_per_cation_site_A3": 34.43, "by_element": {"Hf": {"coordination": 6.7, "bond_A": 2.124, "bader_charge_e": 2.72}, "O": {"coordination": 3.4, "bond_A": 2.126, "bader_charge_e": -1.36}}, "mean_stress_in_the_plane_GPa": -0.2}, "r²SCAN": {"a_b_c_A": [5.352, 5.13, 5.128], "angles_deg": [90.0, 99.7, 90.0]}, "PBEsol": {"a_b_c_A": [5.333, 5.118, 5.115], "angles_deg": [90.0, 99.9, 90.0]}, "LDA": {"a_b_c_A": [5.286, 5.077, 5.072], "angles_deg": [90.0, 100.0, 90.0]}, "gap_eV": {"r²SCAN+rVV10": 4.58, "r²SCAN": 4.62, "PBEsol": 3.98, "LDA": 3.93, "HSE06": 5.71}, "last_filled_and_first_empty_levels'_shifts_from_the_polar_phase_eV": {"HSE06": [0.1, -0.34]}}, "antipolar orthorhombic (Pbca)": {"search": "PET-MAD relaxed 2 starts, of which 2 kept this phase, and r²SCAN+rVV10 refined 1.", "r²SCAN+rVV10": {"a_b_c_A": [5.336, 5.119, 4.916], "volume_per_cation_site_A3": 33.56, "by_element": {"Hf": {"coordination": 6.8, "bond_A": 2.148, "bader_charge_e": 2.73}, "O": {"coordination": 3.4, "bond_A": 2.146, "bader_charge_e": -1.37}}, "mean_stress_in_the_plane_GPa": 8.0}, "r²SCAN": {"a_b_c_A": [5.352, 5.13, 4.931]}, "PBEsol": {"a_b_c_A": [5.333, 5.118, 4.914]}, "LDA": {"a_b_c_A": [5.286, 5.077, 4.87]}, "gap_eV": {"r²SCAN+rVV10": 4.81, "r²SCAN": 4.8, "PBEsol": 4.21, "LDA": 4.18, "HSE06": 5.98}, "last_filled_and_first_empty_levels'_shifts_from_the_polar_phase_eV": {"HSE06": [-0.13, -0.29]}}, "tetragonal (P4₂/nmc)": {"search": "PET-MAD relaxed 1 start, of which 0 kept this phase, and r²SCAN+rVV10 refined 1.", "not_found": "In r²SCAN+rVV10 it distorted past our own limits for counting it as that phase. It ended 0.36 Å rms from the pure tetragonal phase, with 0 atoms over 0.7 Å from its sites, and 47% of the way to the polar phase. That end lies at +30.0 meV per formula unit from the polar phase."}, "non-polar orthorhombic (Pbcn)": {"search": "PET-MAD relaxed 3 starts, of which 1 kept this phase, and r²SCAN+rVV10 refined 1.", "r²SCAN+rVV10": {"a_b_c_A": [5.336, 5.119, 5.524], "volume_per_cation_site_A3": 37.72, "by_element": {"Hf": {"coordination": 5.9, "bond_A": 2.109, "bader_charge_e": 2.75}, "O": {"coordination": 3.0, "bond_A": 2.109, "bader_charge_e": -1.38}}, "mean_stress_in_the_plane_GPa": 11.8}, "r²SCAN": {"a_b_c_A": [5.352, 5.13, 5.544]}, "PBEsol": {"a_b_c_A": [5.333, 5.118, 5.526]}, "LDA": {"a_b_c_A": [5.286, 5.077, 5.47]}, "gap_eV": {"r²SCAN+rVV10": 4.95, "r²SCAN": 4.89, "PBEsol": 4.32, "LDA": 4.38, "HSE06": 6.1}, "last_filled_and_first_empty_levels'_shifts_from_the_polar_phase_eV": {"HSE06": [-0.13, -0.16]}}, "best-oriented polar": {"search": "PET-MAD relaxed 2 starts, of which 2 kept this phase, and r²SCAN+rVV10 refined 2.", "r²SCAN+rVV10": {"a_b_c_A": [5.336, 5.119, 4.958], "volume_per_cation_site_A3": 33.86, "by_element": {"Hf": {"coordination": 6.7, "bond_A": 2.14, "bader_charge_e": 2.73}, "O": {"coordination": 3.4, "bond_A": 2.14, "bader_charge_e": -1.37}}, "mean_stress_in_the_plane_GPa": 6.7}, "r²SCAN": {"a_b_c_A": [5.352, 5.13, 4.975]}, "PBEsol": {"a_b_c_A": [5.333, 5.118, 4.957]}, "LDA": {"a_b_c_A": [5.286, 5.077, 4.912]}, "gap_eV": {"r²SCAN+rVV10": 4.93, "r²SCAN": 4.97, "PBEsol": 4.35, "LDA": 4.31, "HSE06": 6.11}, "last_filled_and_first_empty_levels'_shifts_from_the_polar_phase_eV": {"HSE06": [-0.03, -0.06]}}}, "r²SCAN+rVV10_structure_of_the_polar_phase": {"cell_A": [[10.671, 0.0, 0.0], [0.0, 10.238, 0.0], [-0.002, -0.002, 9.974]], "fractional_positions": {"Hf": "0.0159 0.0077 0.0000; 0.0159 0.0077 0.5000; 0.9841 0.2423 0.2500; 0.9841 0.2423 0.7500; 0.0159 0.5077 0.0000; 0.0159 0.5077 0.5000; 0.9841 0.7423 0.2500; 0.9841 0.7423 0.7500; 0.2340 0.0077 0.2500; 0.2340 0.0077 0.7500; 0.2660 0.2423 0.0000; 0.2660 0.2423 0.5000; 0.2340 0.5077 0.2500; 0.2340 0.5077 0.7500; 0.2660 0.7423 0.0000; 0.2660 0.7423 0.5000; 0.5159 0.0077 0.0000; 0.5159 0.0077 0.5000; 0.4841 0.2423 0.2500; 0.4841 0.2423 0.7500; 0.5159 0.5077 0.0000; 0.5159 0.5077 0.5000; 0.4841 0.7423 0.2500; 0.4841 0.7423 0.7500; 0.7340 0.0077 0.2500; 0.7340 0.0077 0.7500; 0.7660 0.2423 0.0000; 0.7660 0.2423 0.5000; 0.7340 0.5077 0.2500; 0.7340 0.5077 0.7500; 0.7660 0.7423 0.0000; 0.7660 0.7423 0.5000", "O": "0.1373 0.1420 0.1244; 0.1127 0.1421 0.3744; 0.1373 0.1420 0.6244; 0.1127 0.1420 0.8744; 0.0671 0.4086 0.1787; 0.1828 0.4085 0.4288; 0.0671 0.4086 0.6787; 0.1828 0.4085 0.9288; 0.1373 0.6420 0.1244; 0.1127 0.6420 0.3744; 0.1373 0.6420 0.6244; 0.1127 0.6420 0.8744; 0.0671 0.9086 0.1787; 0.1828 0.9085 0.4288; 0.0671 0.9086 0.6787; 0.1828 0.9085 0.9288; 0.3873 0.1080 0.1244; 0.3627 0.1080 0.3744; 0.3873 0.1080 0.6244; 0.3627 0.1080 0.8743; 0.3172 0.3414 0.1788; 0.4328 0.3414 0.4288; 0.3172 0.3414 0.6788; 0.4328 0.3414 0.9288; 0.3873 0.6080 0.1244; 0.3627 0.6080 0.3744; 0.3873 0.6080 0.6244; 0.3627 0.6080 0.8744; 0.3172 0.8414 0.1788; 0.4328 0.8414 0.4288; 0.3172 0.8414 0.6788; 0.4328 0.8414 0.9288; 0.6373 0.1420 0.1244; 0.6127 0.1421 0.3744; 0.6373 0.1420 0.6244; 0.6127 0.1420 0.8744; 0.5671 0.4086 0.1787; 0.6828 0.4085 0.4288; 0.5671 0.4086 0.6787; 0.6828 0.4085 0.9288; 0.6373 0.6420 0.1244; 0.6127 0.6421 0.3744; 0.6373 0.6420 0.6244; 0.6127 0.6420 0.8744; 0.5671 0.9086 0.1787; 0.6828 0.9085 0.4288; 0.5671 0.9086 0.6787; 0.6828 0.9085 0.9288; 0.8873 0.1080 0.1244; 0.8627 0.1080 0.3744; 0.8873 0.1080 0.6244; 0.8627 0.1080 0.8744; 0.8172 0.3414 0.1788; 0.9328 0.3414 0.4288; 0.8172 0.3414 0.6788; 0.9328 0.3414 0.9288; 0.8873 0.6080 0.1244; 0.8627 0.6080 0.3744; 0.8873 0.6080 0.6244; 0.8627 0.6080 0.8743; 0.8172 0.8414 0.1788; 0.9328 0.8414 0.4288; 0.8172 0.8414 0.6788; 0.9328 0.8414 0.9288"}}, "run_times": ["one phase's search with PET-MAD, and its r²SCAN+rVV10 relaxations in our DFT code, 5 runs (96 atoms): 79 to 106 s each on 4 vCPUs (AMD EPYC).", "tighter r²SCAN+rVV10 relaxations of the phases in our DFT code, 6 runs (96 atoms): 50 to 149 s each on 8 vCPUs (AMD EPYC, Intel Xeon).", "one phase's r²SCAN+rVV10 relaxations in our DFT code as a clamped film, with starts and steps from PET-MAD, 6 runs (96 atoms): 88 to 283 s each on 4 vCPUs (AMD EPYC).", "r²SCAN+rVV10 single points in our DFT code, with a search for lower electronic states and Bader charges (96 atoms): 1,892 s on 8 vCPUs (AMD EPYC).", "the phases, bands and saddle relaxed again in r²SCAN, in our DFT code, with steps from PET-MAD (96 atoms): 2,873 s on 4 vCPUs (AMD EPYC).", "tighter r²SCAN relaxations of the phases in our DFT code (96 atoms): 252 s on 8 vCPUs (AMD EPYC).", "r²SCAN single points in our DFT code, with a search for lower electronic states (96 atoms): 310 s on 16 vCPUs (AMD EPYC).", "the phases, bands and saddle relaxed again in PBEsol, in our DFT code, with steps from PET-MAD (96 atoms): 1,324 s on 4 vCPUs (AMD EPYC).", "tighter PBEsol relaxations of the phases in our DFT code (96 atoms): 160 s on 8 vCPUs (AMD EPYC).", "PBEsol single points in our DFT code, with a search for lower electronic states (96 atoms): 83 s on 16 vCPUs (AMD EPYC).", "the phases, bands and saddle relaxed again in LDA, in our DFT code, with steps from PET-MAD (96 atoms): 2,062 s on 4 vCPUs (AMD EPYC).", "tighter LDA relaxations of the phases in our DFT code (96 atoms): 168 s on 8 vCPUs (AMD EPYC).", "LDA single points in our DFT code, with a search for lower electronic states (96 atoms): 138 s on 8 vCPUs (AMD EPYC).", "HSE06 single points in our DFT code, with a search for lower electronic states (96 atoms): 93 s on one H200.", "single point with r²SCAN, then the RPA, in our DFT code (12 atoms): 19 s on one H100.", "single point with r²SCAN, then the RPA, in our DFT code, 6 runs (12 atoms): 14 to 23 s each on one H200.", "single point with r²SCAN, then GW, in our DFT code (12 atoms): 15 s on one H200.", "HSE06 single points in our DFT code, with a search for lower electronic states (96 atoms): 59 s on one H100."]}